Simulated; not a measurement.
{"material": "CuSe₂ on 6H-SiC(000-1)", "family": "contacts to silicon carbide", "design": {"semiconductor": "6H-SiC", "face": "(000-1)", "contact": "CuSe2"}, "name": "CuSe₂ on 6H-SiC(000-1)", "semiconductor": "6H-SiC", "semiconductor_face": "(000-1)", "contact": "CuSe2", "contact_structure": "relaxed from COD 4105298", "contact_space_group": "Pnnm", "spin": "none, so any magnetic order is left out", "terminating_element": null, "segregated_element": null, "method": "Periodic cells of alternating semiconductor and contact, each with two interfaces and its own orientation of the contact, which takes the strain. The learned potential PET-MAD chose each cell's endings and arrangement. Our DFT code then relaxed all but the semiconductor's middle in r²SCAN (PAW, 480 eV). A barrier joins r²SCAN's Fermi level to the bulk's HSE06 band edges through the electrostatic potential in that middle, with spin–orbit coupling in the valence edge. It is the named face's, and the interface energy is the mean of that face's and the opposite one's. The interface energy is against the bulk semiconductor and the strained contact, whose strain energy is the learned potential's, at the chemical potentials given, which are in the middle of any range that is left free, and against the pure element for any added atoms. That with no reservoir has each cell at the potentials that favour it least, of those that the two crystals allow. A relaxation has settled once its forces are under 0.12 eV/Å and the next step promises under 0.03 eV, or once they are under 0.35 eV/Å and two steps have gained under 0.03 eV.", "check_against_measurements": {"summary": "This method failed its comparison with measurements on such contacts. Against 8 published barriers of cleanly laid or reacted contacts on bare 6H-SiC, it was 0.39 eV off (root mean square), and 0.18 eV too high on average. Seven more, on oxygen-covered 3C-SiC, were 0.71 eV too low. Over all 15, the difference between two contacts was 0.51 eV off, which is worse than the 0.41 eV of predicting none, and had the right sign in only 12 of 23 pairs that differ by 0.2 eV or more. Most compounds, and interface energies, are unchecked. The calculated gaps are 0.11 to 0.14 eV under the measured ones in Hara's thesis (Kyoto University). So these values are this method's, and aren't known to be a real contact's.", "properties": {}}, "notes": ["on this polar face the barrier is rough, as the potential's slope in the semiconductor's middle is followed in a straight line to the face", "every interface is clean and at 0 K; the search lets the outer 3 to 4 Å of each crystal mix, which for a reactive metal can take up most or all of the contact, as that may be only 11 Å thick", "the search is short and can miss the lowest arrangement, and the barriers have no image lowering or band bending", "the k-mesh is shifted to leave out the zone's centre, so states at a band's very edge aren't sampled; a negative barrier means that the Fermi level lies in the band, and its size is rough", "VASP supplied the band edges' small steps from the k-mesh to the true extrema, and the spin–orbit shift", "the search could add or remove outer atoms, so the element that meets the contact needn't be the one that usually ends this face"], "electron_barrier_eV": 1.58, "hole_barrier_eV": 1.33, "hse06_band_gap_eV": 2.91, "interface_energy_J_per_m2": 1.07, "interface_energy_with_no_reservoir_J_per_m2": 1.38, "values_are": "means over the cells", "cells_without_a_result": 0, "barrier_standard_error_eV": 0.19, "barrier_standard_error_is": "from the 0.27 eV by which such a contact's cells usually scatter", "chemical_potentials_against_the_elements_eV": {"Si": -0.36, "C": -0.36, "Cu": -0.2, "Se": -0.1}, "cells": [{"contact_face": "(001)", "contact_strains_percent": [6.0, -0.6], "area_angstrom2": 32.8, "formula": "C32Cu7Se18Si35", "electron_barrier_eV": 1.72, "hole_barrier_eV": 1.19, "interface_energy_J_per_m2": 0.99, "rough_electron_barrier_at_the_opposite_face_eV": 0.31, "k_mesh": [6, 4, 1], "largest_force_eV_per_angstrom": 0.103, "relaxation_settled": true, "thickest_mixed_layer_angstrom": 0.0, "contact_atoms": 25, "contact_atoms_over_3.6_angstrom_from_the_semiconductors": 18, "structure_from_the_learned_potential": {"lattice_angstrom": [[4.615, 2.664, 0.0], [-3.077, 5.329, 0.0], [-0.683, 0.754, 39.232]], "species": ["Cu", "Se", "Se", "Se", "Se", "Se", "Se", "Si", "Si", "Si", "Si", "C", "C", "C", "C", "Si", "Si", "Si", "Si", "C", "C", "C", "C", "Si", "Si", "Si", "Si", "C", "C", "C", "C", "Si", "Si", "Si", "Si", "C", "C", "C", "C", "Si", "Si", "Si", "Si", "C", "C", "C", "C", "Si", "Si", "Si", "Si", "C", "C", "C", "C", "Si", "Si", "Si", "Si", "C", "C", "C", "C", "Si", "Si", "Si", "Si", "C", "C", "C", "C", "Si", "Si", "Si", "Cu", "Se", "Se", "Se", "Se", "Cu", "Se", "Se", "Cu", "Se", "Cu", "Se", "Se", "Se", "Cu", "Se", "Cu", "Se"], "cartesian_positions_angstrom": [[-0.132, 6.106, -16.661], [2.548, 3.164, -16.116], [0.264, 3.732, -16.097], [-1.194, 4.662, -12.67], [-0.316, 1.594, -12.662], [1.894, 4.626, -12.668], [2.767, 1.604, -12.657], [-1.52, 4.461, -10.382], [1.565, 4.45, -10.382], [-0.017, 1.763, -10.371], [3.054, 1.771, -10.365], [0.015, 3.553, -9.792], [1.544, 6.233, -9.79], [1.525, 0.89, -9.752], [3.071, 3.543, -9.751], [0.008, 3.554, -7.872], [1.541, 6.225, -7.87], [1.532, 0.89, -7.852], [3.073, 3.549, -7.851], [-1.536, 2.669, -7.265], [0.003, 5.331, -7.264], [1.536, 2.665, -7.246], [1.536, 7.993, -7.246], [-1.537, 2.667, -5.351], [0.002, 5.329, -5.35], [0.0, -0.001, -5.343], [1.538, 2.666, -5.343], [1.539, 6.216, -4.726], [1.54, 0.888, -4.726], [3.077, 3.555, -4.725], [-0.001, 3.553, -4.726], [1.538, 6.217, -2.831], [1.538, 0.888, -2.831], [3.077, 3.553, -2.831], [0.0, 3.553, -2.831], [0.0, 7.105, -2.204], [0.0, 1.776, -2.204], [1.538, 4.441, -2.204], [-1.538, 4.441, -2.204], [0.0, 7.105, -0.317], [0.0, 1.776, -0.317], [1.538, 4.441, -0.317], [-1.538, 4.441, -0.317], [-1.538, 2.664, 0.307], [0.0, 5.329, 0.307], [0.0, 0.0, 0.307], [1.538, 2.664, 0.307], [-1.538, 2.664, 2.2], [0.0, 5.329, 2.2], [0.0, 0.0, 2.2], [1.538, 2.664, 2.2], [0.0, 7.105, 2.831], [0.0, 1.776, 2.831], [1.538, 4.441, 2.831], [-1.538, 4.441, 2.831], [0.007, 7.101, 4.728], [-0.003, 1.777, 4.716], [1.541, 4.44, 4.722], [-1.546, 4.436, 4.716], [1.546, 6.203, 5.372], [1.537, 0.884, 5.326], [3.077, 3.556, 5.35], [-0.008, 3.558, 5.346], [-1.572, 6.19, 7.209], [0.006, 3.568, 7.23], [3.106, 3.53, 7.247], [1.552, 6.232, 7.289], [1.539, 2.669, 7.792], [1.531, 7.986, 7.852], [-0.012, 5.329, 7.866], [-1.508, 2.652, 7.92], [1.375, 2.289, 9.609], [-0.139, 5.87, 9.673], [-1.001, 2.509, 9.741], [1.422, 7.711, 9.844], [2.508, 3.701, 11.105], [-1.26, 4.383, 11.103], [0.281, 1.327, 13.966], [1.137, 7.068, 13.986], [-1.594, 2.876, 14.492], [1.872, 3.97, 15.858], [-0.44, 4.433, 15.867], [2.254, 1.538, 15.572], [0.384, 1.286, 17.615], [-1.592, 2.871, 17.689], [1.047, 7.114, 17.618], [1.876, 4.038, 19.482], [-0.435, 4.362, 19.488], [2.258, 1.536, 19.417], [0.323, 1.324, 21.224], [-1.584, 2.876, 21.545], [1.122, 7.079, 21.223]]}, "structure_relaxed_in_r2scan": {"lattice_angstrom": [[4.615, 2.664, 0.0], [-3.077, 5.329, 0.0], [-0.673, 0.753, 39.31]], "species": ["Cu", "Se", "Se", "Se", "Se", "Se", "Se", "Si", "Si", "Si", "Si", "C", "C", "C", "C", "Si", "Si", "Si", "Si", "C", "C", "C", "C", "Si", "Si", "Si", "Si", "C", "C", "C", "C", "Si", "Si", "Si", "Si", "C", "C", "C", "C", "Si", "Si", "Si", "Si", "C", "C", "C", "C", "Si", "Si", "Si", "Si", "C", "C", "C", "C", "Si", "Si", "Si", "Si", "C", "C", "C", "C", "Si", "Si", "Si", "Si", "C", "C", "C", "C", "Si", "Si", "Si", "Cu", "Se", "Se", "Se", "Se", "Cu", "Se", "Se", "Cu", "Se", "Cu", "Se", "Se", "Se", "Cu", "Se", "Cu", "Se"], "cartesian_positions_angstrom": [[-0.138, 6.109, -16.649], [2.541, 3.173, -16.131], [0.255, 3.726, -16.122], [-1.205, 4.657, -12.671], [-0.303, 1.59, -12.662], [1.898, 4.626, -12.666], [2.781, 1.599, -12.659], [-1.521, 4.464, -10.397], [1.568, 4.448, -10.396], [-0.017, 1.765, -10.388], [3.059, 1.767, -10.384], [0.014, 3.553, -9.787], [1.545, 6.231, -9.782], [1.527, 0.891, -9.747], [3.073, 3.543, -9.747], [0.01, 3.552, -7.882], [1.542, 6.226, -7.88], [1.533, 0.89, -7.863], [3.076, 3.548, -7.863], [-1.534, 2.669, -7.256], [0.005, 5.331, -7.258], [1.54, 2.666, -7.24], [1.539, 7.995, -7.239], [-1.536, 2.667, -5.355], [0.003, 5.33, -5.356], [0.001, 0.0, -5.348], [1.538, 2.666, -5.348], [1.539, 6.217, -4.723], [1.54, 0.888, -4.722], [3.077, 3.554, -4.722], [-0.0, 3.554, -4.722], [1.538, 6.217, -2.831], [1.538, 0.888, -2.831], [3.077, 3.553, -2.831], [0.0, 3.553, -2.831], [0.0, 7.105, -2.204], [0.0, 1.776, -2.204], [1.538, 4.441, -2.204], [-1.538, 4.441, -2.204], [0.0, 7.105, -0.317], [0.0, 1.776, -0.317], [1.538, 4.441, -0.317], [-1.538, 4.441, -0.317], [-1.538, 2.664, 0.307], [0.0, 5.329, 0.307], [0.0, 0.0, 0.307], [1.538, 2.664, 0.307], [-1.538, 2.664, 2.2], [0.0, 5.329, 2.2], [0.0, 0.0, 2.2], [1.538, 2.664, 2.2], [0.0, 7.105, 2.831], [0.0, 1.776, 2.831], [1.538, 4.441, 2.831], [-1.538, 4.441, 2.831], [0.008, 7.104, 4.731], [-0.004, 1.779, 4.721], [1.54, 4.44, 4.727], [-1.545, 4.438, 4.72], [1.547, 6.204, 5.367], [1.538, 0.887, 5.321], [3.077, 3.558, 5.348], [-0.006, 3.561, 5.346], [-1.565, 6.2, 7.202], [0.001, 3.571, 7.235], [3.104, 3.531, 7.25], [1.552, 6.226, 7.288], [1.539, 2.672, 7.794], [1.54, 7.987, 7.833], [-0.013, 5.337, 7.869], [-1.508, 2.65, 7.922], [1.359, 2.308, 9.616], [-0.149, 5.884, 9.676], [-1.013, 2.528, 9.744], [1.496, 7.684, 9.816], [2.517, 3.703, 11.106], [-1.25, 4.399, 11.128], [0.287, 1.321, 13.924], [1.131, 7.059, 13.969], [-1.592, 2.864, 14.442], [1.872, 3.983, 15.851], [-0.442, 4.41, 15.851], [2.248, 1.533, 15.633], [0.411, 1.289, 17.628], [-1.587, 2.868, 17.632], [1.037, 7.112, 17.634], [1.891, 4.053, 19.494], [-0.445, 4.348, 19.497], [2.261, 1.538, 19.483], [0.344, 1.316, 21.273], [-1.581, 2.874, 21.497], [1.104, 7.088, 21.27]]}}, {"contact_face": "(100)", "contact_strains_percent": [-0.6, -5.8], "area_angstrom2": 65.6, "formula": "C64Cu14Se32Si69", "electron_barrier_eV": 1.43, "hole_barrier_eV": 1.47, "interface_energy_J_per_m2": 1.14, "rough_electron_barrier_at_the_opposite_face_eV": 0.2, "k_mesh": [4, 4, 1], "largest_force_eV_per_angstrom": 0.088, "relaxation_settled": true, "thickest_mixed_layer_angstrom": 0.1, "contact_atoms": 46, "contact_atoms_over_3.6_angstrom_from_the_semiconductors": 30, "structure_from_the_learned_potential": {"lattice_angstrom": [[6.153, 0.0, 0.0], [0.0, 10.658, 0.0], [-0.262, 1.85, 36.911]], "species": ["Cu", "Cu", "Se", "Se", "Se", "Cu", "Se", "Se", "Se", "Se", "Se", "Se", "Se", "Se", "Si", "Si", "Si", "Si", "Si", "Si", "Si", "Si", "C", "C", "C", "C", "C", "C", "C", "C", "Si", "Si", "Si", "Si", "Si", "Si", "Si", "Si", "C", "C", "C", "C", "C", "C", "C", "C", "Si", "Si", "Si", "Si", "Si", "Si", "Si", "Si", "C", "C", "C", "C", "C", "C", "C", "C", "Si", "Si", "Si", "Si", "Si", "Si", "Si", "Si", "C", "C", "C", "C", "C", "C", "C", "C", "Si", "Si", "Si", "Si", "Si", "Si", "Si", "Si", "C", "C", "C", "C", "C", "C", "C", "C", "Si", "Si", "Si", "Si", "Si", "Si", "Si", "Si", "C", "C", "C", "C", "C", "C", "C", "C", "Si", "Si", "Si", "Si", "Si", "Si", "Si", "Si", "C", "C", "C", "C", "C", "C", "C", "C", "Si", "Si", "Si", "Si", "Si", "Si", "Si", "Si", "C", "C", "C", "C", "C", "C", "C", "C", "Si", "Si", "Cu", "Si", "Cu", "Se", "Si", "Si", "Se", "Se", "Se", "Se", "Se", "Se", "Se", "Se", "Cu", "Cu", "Cu", "Se", "Se", "Se", "Cu", "Cu", "Cu", "Se", "Se", "Se", "Se", "Se", "Se", "Cu", "Cu", "Cu", "Se", "Se", "Se"], "cartesian_positions_angstrom": [[3.651, 1.673, -16.012], [3.647, 8.804, -15.993], [1.415, 5.272, -15.99], [1.413, 1.696, -15.972], [1.411, 8.764, -15.955], [3.653, 5.239, -16.056], [4.628, 4.034, -12.673], [4.629, 9.35, -12.684], [3.038, 6.711, -12.673], [6.173, 7.472, -12.669], [0.009, 2.141, -12.657], [1.534, 10.15, -12.659], [1.54, 4.784, -12.644], [3.059, 1.388, -12.664], [3.068, 7.081, -10.386], [4.62, 9.744, -10.387], [4.621, 4.417, -10.38], [0.004, 7.128, -10.375], [1.533, 9.8, -10.373], [1.536, 4.464, -10.36], [0.004, 1.802, -10.367], [3.073, 1.753, -10.375], [4.623, 6.206, -9.796], [3.066, 8.871, -9.796], [4.625, 0.873, -9.791], [3.07, 3.54, -9.785], [0.006, 8.895, -9.76], [0.006, 3.567, -9.75], [1.531, 6.233, -9.75], [1.532, 0.905, -9.749], [3.073, 8.877, -7.873], [4.619, 6.212, -7.872], [3.075, 3.547, -7.866], [4.62, 0.882, -7.869], [0.002, 8.888, -7.856], [1.535, 6.225, -7.851], [0.002, 3.56, -7.849], [1.536, 0.896, -7.85], [4.614, 7.992, -7.267], [3.078, 5.327, -7.265], [4.616, 2.661, -7.262], [3.078, 10.655, -7.265], [1.539, 7.999, -7.25], [6.152, 5.334, -7.246], [1.539, 2.669, -7.245], [0.001, 0.003, -7.247], [6.153, 5.332, -5.342], [1.54, 7.996, -5.345], [0.001, 0.001, -5.343], [1.54, 2.667, -5.342], [3.079, 5.329, -5.35], [4.615, 7.993, -5.351], [3.079, 10.657, -5.35], [4.616, 2.664, -5.348], [4.614, 6.218, -4.726], [6.153, 8.881, -4.726], [4.615, 0.888, -4.726], [6.153, 3.554, -4.725], [1.541, 6.218, -4.726], [3.079, 8.882, -4.726], [1.541, 0.889, -4.725], [3.079, 3.554, -4.726], [4.615, 6.217, -2.831], [6.153, 8.882, -2.831], [4.615, 0.888, -2.831], [6.153, 3.553, -2.831], [1.538, 6.217, -2.831], [3.077, 8.882, -2.831], [1.538, 0.888, -2.831], [3.077, 3.553, -2.831], [3.077, 7.105, -2.204], [4.615, 9.77, -2.204], [3.077, 1.776, -2.204], [4.615, 4.441, -2.204], [6.153, 7.105, -2.204], [1.538, 9.77, -2.204], [6.153, 1.776, -2.204], [1.538, 4.441, -2.204], [3.077, 7.105, -0.317], [4.615, 9.77, -0.317], [3.077, 1.776, -0.317], [4.615, 4.441, -0.317], [6.153, 7.105, -0.317], [1.538, 9.77, -0.317], [6.153, 1.776, -0.317], [1.538, 4.441, -0.317], [6.153, 5.329, 0.307], [1.538, 7.993, 0.307], [0.0, 0.0, 0.307], [1.538, 2.664, 0.307], [3.077, 5.329, 0.307], [4.615, 7.993, 0.307], [3.077, 10.658, 0.307], [4.615, 2.664, 0.307], [6.153, 5.329, 2.2], [1.538, 7.993, 2.2], [0.0, 0.0, 2.2], [1.538, 2.664, 2.2], [3.077, 5.329, 2.2], [4.615, 7.993, 2.2], [3.077, 10.658, 2.2], [4.615, 2.664, 2.2], [3.077, 7.105, 2.831], [4.615, 9.77, 2.831], [3.077, 1.776, 2.831], [4.615, 4.441, 2.831], [6.153, 7.105, 2.831], [1.538, 9.77, 2.831], [6.153, 1.776, 2.831], [1.538, 4.441, 2.831], [3.066, 7.104, 4.716], [4.619, 9.769, 4.713], [3.07, 1.771, 4.715], [4.618, 4.432, 4.719], [6.156, 7.104, 4.713], [1.538, 9.78, 4.712], [6.158, 1.777, 4.716], [1.541, 4.429, 4.741], [4.614, 6.224, 5.332], [6.164, 8.869, 5.35], [4.618, 0.892, 5.32], [6.144, 3.553, 5.37], [1.527, 6.217, 5.392], [3.073, 8.876, 5.326], [1.531, 0.884, 5.342], [3.096, 3.545, 5.356], [4.596, 6.248, 7.192], [4.591, 0.869, 7.192], [3.071, 8.925, 7.198], [0.011, 8.879, 7.233], [3.074, 3.495, 7.259], [0.021, 3.508, 7.275], [1.509, 6.227, 7.295], [1.548, 0.901, 7.258], [3.077, 5.318, 7.788], [1.549, 2.662, 7.821], [3.079, 0.001, 7.802], [6.14, 10.635, 7.811], [4.604, 8.012, 7.847], [6.095, 5.325, 7.898], [1.56, 8.015, 7.93], [4.636, 2.627, 7.945], [5.687, 10.592, 9.626], [4.415, 8.502, 9.664], [1.907, 2.729, 9.703], [5.599, 5.263, 9.688], [2.981, 0.367, 9.723], [3.249, 5.316, 9.759], [1.968, 8.165, 9.79], [4.821, 2.123, 9.816], [6.111, 7.147, 10.878], [0.137, 3.59, 11.025], [1.26, 10.014, 11.062], [3.265, 2.02, 11.453], [2.888, 7.029, 12.985], [4.703, 0.007, 14.324], [4.691, 3.519, 14.376], [4.729, 7.083, 14.425], [6.21, 8.933, 14.799], [6.208, 5.246, 14.828], [6.192, 1.759, 14.879], [1.545, 10.667, 15.636], [1.537, 3.508, 15.651], [1.483, 7.09, 15.497], [4.005, -0.008, 16.623], [3.998, 3.533, 16.66], [3.988, 7.091, 16.734], [6.333, 10.652, 17.605], [6.33, 3.528, 17.621], [6.317, 7.094, 17.593], [3.225, 1.753, 18.11], [3.194, 5.301, 18.109], [3.196, 8.892, 18.092], [0.871, 1.753, 19.253], [0.845, 5.326, 19.222], [0.842, 8.872, 19.209], [4.597, 1.753, 20.054], [4.582, 5.299, 20.049], [4.569, 8.882, 20.036]]}, "structure_relaxed_in_r2scan": {"lattice_angstrom": [[6.153, 0.0, 0.0], [0.0, 10.658, 0.0], [-0.298, 1.86, 36.963]], "species": ["Cu", "Cu", "Se", "Se", "Se", "Cu", "Se", "Se", "Se", "Se", "Se", "Se", "Se", "Se", "Si", "Si", "Si", "Si", "Si", "Si", "Si", "Si", "C", "C", "C", "C", "C", "C", "C", "C", "Si", "Si", "Si", "Si", "Si", "Si", "Si", "Si", "C", "C", "C", "C", "C", "C", "C", "C", "Si", "Si", "Si", "Si", "Si", "Si", "Si", "Si", "C", "C", "C", "C", "C", "C", "C", "C", "Si", "Si", "Si", "Si", "Si", "Si", "Si", "Si", "C", "C", "C", "C", "C", "C", "C", "C", "Si", "Si", "Si", "Si", "Si", "Si", "Si", "Si", "C", "C", "C", "C", "C", "C", "C", "C", "Si", "Si", "Si", "Si", "Si", "Si", "Si", "Si", "C", "C", "C", "C", "C", "C", "C", "C", "Si", "Si", "Si", "Si", "Si", "Si", "Si", "Si", "C", "C", "C", "C", "C", "C", "C", "C", "Si", "Si", "Si", "Si", "Si", "Si", "Si", "Si", "C", "C", "C", "C", "C", "C", "C", "C", "Si", "Si", "Cu", "Si", "Cu", "Se", "Si", "Si", "Se", "Se", "Se", "Se", "Se", "Se", "Se", "Se", "Cu", "Cu", "Cu", "Se", "Se", "Se", "Cu", "Cu", "Cu", "Se", "Se", "Se", "Se", "Se", "Se", "Cu", "Cu", "Cu", "Se", "Se", "Se"], "cartesian_positions_angstrom": [[3.671, 1.658, -16.037], [3.667, 8.806, -16.017], [1.409, 5.253, -16.046], [1.418, 1.693, -16.029], [1.414, 8.748, -16.017], [3.662, 5.234, -16.062], [4.608, 4.016, -12.675], [4.611, 9.335, -12.687], [3.015, 6.727, -12.68], [6.189, 7.479, -12.672], [0.024, 2.148, -12.663], [1.563, 10.102, -12.66], [1.557, 4.742, -12.646], [3.028, 1.421, -12.671], [3.063, 7.081, -10.4], [4.62, 9.742, -10.398], [4.622, 4.415, -10.392], [0.002, 7.128, -10.39], [1.537, 9.794, -10.385], [1.539, 4.46, -10.374], [0.001, 1.8, -10.383], [3.066, 1.755, -10.391], [4.62, 6.208, -9.795], [3.068, 8.871, -9.786], [4.621, 0.876, -9.792], [3.072, 3.542, -9.776], [0.004, 8.893, -9.755], [0.004, 3.564, -9.746], [1.529, 6.228, -9.748], [1.53, 0.9, -9.747], [3.071, 8.875, -7.88], [4.619, 6.211, -7.883], [3.072, 3.545, -7.875], [4.62, 0.88, -7.881], [0.002, 8.887, -7.865], [1.533, 6.223, -7.861], [0.002, 3.557, -7.859], [1.534, 0.894, -7.86], [4.613, 7.989, -7.26], [3.077, 5.325, -7.259], [4.614, 2.658, -7.256], [3.077, 10.654, -7.259], [1.536, 7.995, -7.242], [6.152, 5.33, -7.241], [1.537, 2.665, -7.239], [-0.0, -0.0, -7.242], [6.152, 5.329, -5.347], [1.538, 7.993, -5.348], [-0.001, -0.001, -5.347], [1.538, 2.664, -5.346], [3.077, 5.326, -5.354], [4.614, 7.99, -5.355], [3.077, 10.655, -5.354], [4.614, 2.661, -5.353], [4.613, 6.217, -4.724], [6.151, 8.88, -4.724], [4.614, 0.887, -4.723], [6.152, 3.552, -4.723], [1.539, 6.216, -4.724], [3.077, 8.881, -4.724], [1.539, 0.887, -4.723], [3.078, 3.552, -4.724], [4.615, 6.217, -2.831], [6.153, 8.882, -2.831], [4.615, 0.888, -2.831], [6.153, 3.553, -2.831], [1.538, 6.217, -2.831], [3.077, 8.882, -2.831], [1.538, 0.888, -2.831], [3.077, 3.553, -2.831], [3.077, 7.105, -2.204], [4.615, 9.77, -2.204], [3.077, 1.776, -2.204], [4.615, 4.441, -2.204], [6.153, 7.105, -2.204], [1.538, 9.77, -2.204], [6.153, 1.776, -2.204], [1.538, 4.441, -2.204], [3.077, 7.105, -0.317], [4.615, 9.77, -0.317], [3.077, 1.776, -0.317], [4.615, 4.441, -0.317], [6.153, 7.105, -0.317], [1.538, 9.77, -0.317], [6.153, 1.776, -0.317], [1.538, 4.441, -0.317], [6.153, 5.329, 0.307], [1.538, 7.993, 0.307], [0.0, 0.0, 0.307], [1.538, 2.664, 0.307], [3.077, 5.329, 0.307], [4.615, 7.993, 0.307], [3.077, 10.658, 0.307], [4.615, 2.664, 0.307], [6.153, 5.329, 2.2], [1.538, 7.993, 2.2], [0.0, 0.0, 2.2], [1.538, 2.664, 2.2], [3.077, 5.329, 2.2], [4.615, 7.993, 2.2], [3.077, 10.658, 2.2], [4.615, 2.664, 2.2], [3.077, 7.105, 2.831], [4.615, 9.77, 2.831], [3.077, 1.776, 2.831], [4.615, 4.441, 2.831], [6.153, 7.105, 2.831], [1.538, 9.77, 2.831], [6.153, 1.776, 2.831], [1.538, 4.441, 2.831], [3.064, 7.103, 4.719], [4.617, 9.77, 4.717], [3.068, 1.773, 4.72], [4.616, 4.434, 4.725], [6.154, 7.106, 4.718], [1.535, 9.781, 4.714], [6.158, 1.781, 4.721], [1.54, 4.432, 4.746], [4.611, 6.225, 5.335], [6.162, 8.872, 5.347], [4.618, 0.894, 5.318], [6.144, 3.557, 5.369], [1.524, 6.217, 5.388], [3.069, 8.875, 5.318], [1.528, 0.884, 5.345], [3.094, 3.545, 5.356], [4.589, 6.253, 7.203], [4.595, 0.876, 7.193], [3.072, 8.924, 7.187], [0.01, 8.886, 7.236], [3.074, 3.493, 7.267], [0.022, 3.514, 7.281], [1.51, 6.226, 7.298], [1.546, 0.908, 7.27], [3.074, 5.315, 7.789], [1.548, 2.661, 7.83], [3.081, -0.002, 7.782], [6.137, 10.64, 7.82], [4.602, 8.022, 7.844], [6.091, 5.332, 7.903], [1.564, 8.017, 7.927], [4.642, 2.628, 7.94], [5.689, 10.62, 9.634], [4.396, 8.536, 9.652], [1.902, 2.69, 9.752], [5.595, 5.291, 9.688], [3.063, 0.296, 9.743], [3.221, 5.312, 9.757], [1.96, 8.19, 9.778], [4.798, 2.143, 9.811], [6.127, 7.145, 10.896], [0.102, 3.624, 11.02], [1.261, 10.024, 11.063], [3.301, 1.988, 11.488], [2.82, 6.982, 13.028], [4.722, 0.004, 14.335], [4.709, 3.507, 14.401], [4.764, 7.072, 14.361], [6.227, 8.935, 14.817], [6.223, 5.235, 14.858], [6.207, 1.752, 14.907], [1.579, 10.656, 15.64], [1.568, 3.51, 15.649], [1.487, 7.087, 15.504], [4.016, -0.033, 16.647], [4.015, 3.55, 16.693], [4.057, 7.088, 16.705], [6.353, 10.641, 17.645], [6.355, 3.534, 17.668], [6.343, 7.094, 17.656], [3.236, 1.75, 18.11], [3.229, 5.322, 18.121], [3.233, 8.865, 18.105], [0.85, 1.75, 19.281], [0.842, 5.326, 19.256], [0.842, 8.865, 19.24], [4.581, 1.756, 20.062], [4.566, 5.308, 20.076], [4.558, 8.883, 20.064]]}}], "notes_on_the_results": {"notes": ["the search could add or remove atoms at the chemical potentials given, as if from a reservoir, and the interface energy includes what that gained; had the two crystals been their only source, with pure elements left over, the same cells would give 1.38 J/m², or less if those elements reacted in turn"]}, "run_times": ["structure search with the learned potential PET-MAD, 2 runs (92 to 179 atoms): 449 to 872 s each on 16 vCPUs (AMD EPYC).", "r²SCAN relaxation in our DFT code, 2 runs (92 to 179 atoms): 122 to 279 s each on 16 vCPUs (Intel Xeon).", "r²SCAN single point in our DFT code (92 atoms): 207 s on 16 vCPUs (Intel Xeon).", "r²SCAN single point in our DFT code (179 atoms): 308 s on 16 vCPUs (Intel Xeon)."]}